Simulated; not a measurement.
{"property": "migration barrier of a dopant or an impurity", "host": "GaAs", "host_structure": "zinc-blende", "guest": "S", "defect": "interstitial S", "charge": 0, "unpaired_electrons": 0, "choice_of_charge": "A rough first look in r²SCAN tried the charges +2, 0 and −2. This one was taken as the lowest of those over part of the gap. It needn't be the stable one at a given Fermi level.", "definition": "The highest point of the lowest path that was found on which the guest can travel without end in at least one direction, counted from the defect's lowest form (a form is a relaxed local minimum), at a fixed charge and spin. As for diffusion in equilibrium, the path needn't pass through that form, though a guest that starts there has to get out of it first. The guest may take a host atom's site while that atom stays beside it (within 3.3 Å for the lowest form, unless the path has a lower one, and about 4.7 Å on the way, or 0.3 Å more in the larger cell). It leaves out the energy to form the defect, and any trapping at others.", "method": "Plane-wave PAW DFT in our DFT code, on the host's r²SCAN lattice, with the supercell fixed and all atoms free. Forms were relaxed from many starts and joined by climbing-image elastic bands, in r²SCAN at 420 eV, in 64 sites with 2×2×2 k-points. The search then went on from its low forms and hops in 216 sites with one mean-value k-point. In all it took 57 relaxations and 30 bands in r²SCAN. r²SCAN's barrier is from single points on the deciding structures, at 520 eV with 2×2×2 k-points. HSE06's adds to each of those the change from r²SCAN to HSE06 in the 64-site cell, where both relaxed the forms and the bands. HSE06 had no search of its own. The barrier has no spin polarisation. Single points at 420 eV, with the searches' k-points, then tested the lowest form and the highest saddle against r²SCAN's triplet and, if that lay under 2.5 eV above, against a start with opposite spins. Warnings about magnetism can come from those. There is no zero-point, thermal, spin–orbit or added dispersion term.", "known_errors": "Against measured barriers of interstitials, r²SCAN missed 13 in covalent semiconductors, mostly silicon, by 0.11 eV on average (at worst 0.75 too low); 5 of H, Li and He in TiO₂, SnO₂ and In₂O₃ by 0.42 eV on average (at worst 1.15 too low); and 10 loosely measured ones, most in nitrides, by 0.43 eV on average (at worst 1.15 too low). HSE06 did about as well. None was of a halogen or in HfO₂, ZrO₂ or Al₂O₃, and a measured barrier can include trapping or be along a harder direction. The search can miss a lower form or path. A second one, with other random starts and twice the effort, moved 3 of 97 barriers by over 0.1 eV. VASP, on the same structures, came within 0.02 eV of 18 r²SCAN barriers of closed-shell defects in hosts with a gap, on average, and 0.11 at worst.", "migration_barrier_eV": {"r2SCAN": 0.79, "HSE06": 0.87}, "r2SCAN_barrier_is_for_travel": "in all three dimensions", "directions": {"about": "These are r²SCAN's as relaxed, and those by extent count from form A. Directions and planes are in the conventional cell, and stand for their equivalents, which together may span more dimensions than one path does. All but the lowest had a lighter search, and so are upper bounds.", "r2SCAN_barriers_by_extent_of_travel_eV": {"in all three dimensions": 0.89}}, "path": {"about": "Structures and energies here are r²SCAN's as relaxed, before the final single points, and energies count from form A. A letter stands for all of a form's copies by symmetry, and a hop may be taken either way. Up to five of the lowest forms are listed, with those on the path. Other atoms than those named may lie well off their sites. A hop's end can differ from its form's energy, since with few k-points the copies do, and since nearly alike structures count as one form.", "forms": {"A": {"r2SCAN_energy_eV": 0.0, "is": "S between the sites. Nearest to the guest are 1 Ga at 2.19 Å and 1 As at 2.20 Å."}}, "hops": [{"hop": 1, "between": ["A", "A"], "largest_moves": "S by 1.0 Å and Ga by 1.0 Å", "r2SCAN_energies_along_it_eV": [0.03, 0.35, 0.89, 0.36, 0.1], "is_the_highest": true}, {"hop": 2, "between": ["A", "A"], "largest_moves": "As by 1.3 Å and S by 1.2 Å", "r2SCAN_energies_along_it_eV": [0.1, 0.25, 0.7, 0.27, 0.09, 0.0]}, {"hop": 3, "between": ["A", "A"], "largest_moves": "S by 1.8 Å", "r2SCAN_energies_along_it_eV": [0.03, 0.07, 0.15, 0.04, 0.0]}], "a_sequence_of_hops_that_repeats": [1, 2, 3], "at_the_highest_saddle": "Nearest to the guest are 1 Ga at 2.14 Å and 2 As at 2.43 to 2.45 Å."}, "r2SCAN_as_relaxed_by_sites_in_the_supercell_eV": {"64": 0.79, "216": 0.89, "64, for the larger cell's form and saddle": 0.79}, "structures": {"about": "The cells are the host's r²SCAN ones. The atoms are those within 4.5 Å of the guest, in Å from it, as r²SCAN relaxed them. The saddle needn't lie beside the lowest form.", "space_group": "F-43m (216)", "conventional_cell_ang": [[5.667, 0.0, 0.0], [0.0, 5.667, 0.0], [0.0, 0.0, 5.667]], "supercell_ang": [[0.0, 0.0, 17.001], [17.001, 0.0, 0.0], [0.0, 17.001, 0.0]], "lowest_form": ["S 0.00 0.00 0.00", "Ga -0.70 0.69 -1.95", "As 1.54 -1.56 0.23", "As -2.00 1.99 -0.27", "Ga 2.67 0.29 1.40", "Ga -0.31 -2.69 1.40", "As 1.07 1.74 2.62", "As -1.75 -1.09 2.62", "Ga -0.39 3.15 1.18", "Ga -3.17 0.37 1.18", "As 1.05 1.85 -3.14", "As -1.86 -1.07 -3.13", "Ga 2.57 -2.59 -1.69", "Ga -0.35 0.33 4.05", "As 3.88 1.73 -0.18", "As -1.75 -3.90 -0.18", "Ga 2.44 3.16 -1.59", "Ga -3.17 -2.46 -1.59"], "highest_saddle": ["S 0.00 0.00 0.00", "Ga -0.01 -2.14 0.01", "As 1.72 0.13 -1.72", "As -1.73 0.11 1.73", "Ga 0.05 1.41 -2.91", "Ga 2.91 1.41 -0.04", "Ga -2.93 1.40 0.08", "Ga -0.08 1.40 2.93", "As -1.42 2.72 -1.40", "As 1.40 2.72 1.43", "As -1.52 -3.13 -1.50", "As 1.50 -3.13 1.52", "Ga -0.01 4.14 0.01", "Ga -2.82 -1.47 -2.80", "Ga 2.80 -1.47 2.83", "Ga 2.92 -1.57 -2.92", "Ga -2.95 -1.56 2.95", "As -1.40 -0.08 -4.23", "As 4.23 -0.08 1.40", "As -4.25 -0.08 -1.37", "As 1.37 -0.08 4.25"]}, "warnings_in_any_run_including_those_set_aside": {"cutoff_below_recommended": "The cutoff of 420 eV is below the recommended 500 eV.", "lost_moment": "An atom or the cell lost its initial magnetic moment.", "neb_end_point": "The first end point has a residual force of 0.0884 eV/Å, so the barrier from this end point is underestimated."}, "run_times": ["a first look at one charge, with several r²SCAN relaxations side by side, in our DFT code (65 atoms): 1,250 s on 16 vCPUs (AMD EPYC).", "a stretch of the search, which is many r²SCAN relaxations and elastic bands, in our DFT code, 2 runs (65 atoms): 5,017 to 6,155 s each on 16 vCPUs (AMD EPYC).", "r²SCAN single point, in our DFT code, 2 runs (65 atoms): 70 to 77 s each on 16 vCPUs (AMD EPYC).", "a stretch of the search, which is many r²SCAN relaxations and elastic bands, in our DFT code (217 atoms): 3,729 s on 32 vCPUs (AMD EPYC).", "r²SCAN single point, at the higher cutoff and on the finer mesh, in our DFT code, 3 runs (217 atoms): 531 to 708 s each on 16 vCPUs (AMD EPYC).", "relaxations in r²SCAN and then in HSE06, in our DFT code (65 atoms): 346 s on 16 vCPUs (AMD EPYC).", "elastic bands in r²SCAN and then in HSE06, with their ends' relaxations, in our DFT code, 2 runs (65 atoms): 1,272 to 1,923 s each on 16 vCPUs (AMD EPYC).", "HSE06 single point, in our DFT code (65 atoms): 267 s on 16 vCPUs (AMD EPYC).", "r²SCAN single points that test a closed shell against spin-polarised states, in our DFT code (217 atoms): 730 s on 32 vCPUs (AMD EPYC).", "r²SCAN and HSE06 single points that test a closed shell against spin-polarised states, in our DFT code, 2 runs (65 atoms): 1,767 to 1,846 s each on 16 vCPUs (AMD EPYC)."]}